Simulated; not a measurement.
{"formula": "LaSc3Te6", "space_group": "P2_1/m", "property": "electric field gradients and quadrupole couplings", "method": {"name": "r²SCAN+rVV10", "program": "dft", "known_error": "In our tests on 74 crystals, 83 quadrupole couplings of various elements lay typically 10% from the measured ones, and within 25% four times in five, though small ones can be far off."}, "notes": ["The gradients are for atoms at rest. Vzz is the tensor's principal value of largest size. A coupling is the size of eQVzz/h, for the isotope's tabulated quadrupole moment Q (Stone, IAEA, INDC(NDS)-0833, 2021). A site's number counts its element's sites in the structure's order.", "Spin–orbit coupling is left out, which can move the gradients at and beside Te. In our tests it moved some heavy elements' by next to nothing, and Bi's in Bi₂Se₃ by over half.", "The remaining notes are on the crystal's structure and ground state.", "The ground state's band edges weren't searched for again with spin–orbit coupling, so its gap with that may be too wide. The ground state's two gaps alone don't show whether spin–orbit coupling has inverted the bands."], "caution": "Some of these results are doubtful; see the notes after them.", "structure": {"cell": {"a": 12.098, "b": 4.25, "c": 12.357, "beta": 109.42}, "sites": [["La", "2e", 0.0519, 0.25, 0.2021], ["Sc", "2e", 0.1568, 0.25, 0.5864], ["Sc", "2e", 0.4434, 0.25, 0.3394], ["Sc", "2e", 0.68, 0.25, 0.001], ["Te", "2e", 0.1259, 0.25, 0.9681], ["Te", "2e", 0.3885, 0.25, 0.5574], ["Te", "2e", 0.4799, 0.25, 0.116], ["Te", "2e", 0.7264, 0.25, 0.77], ["Te", "2e", 0.7962, 0.25, 0.2514], ["Te", "2e", 0.9162, 0.25, 0.5868]], "relaxed_in": "r²SCAN+rVV10", "starting_structure": "a calculated one from the Alexandria database"}, "values": {"sites": {"La": {"Vzz_1e21_V_per_m2": 2.43, "asymmetry": 0.92, "isotope": "139La", "quadrupole_coupling_size_MHz": 12.1, "highest_NQR_line_MHz": 2.36}, "Sc1": {"Vzz_1e21_V_per_m2": 0.44, "asymmetry": 0.53, "Vzz_axis": "at 67° to its shortest bond (to Te)", "isotope": "45Sc", "quadrupole_coupling_size_MHz": 2.32, "highest_NQR_line_MHz": 0.482}, "Sc2": {"Vzz_1e21_V_per_m2": -0.27, "asymmetry": 0.12, "Vzz_axis": "at 52° to its shortest bond (to Te)", "isotope": "45Sc", "quadrupole_coupling_size_MHz": 1.45, "highest_NQR_line_MHz": 0.311}, "Sc3": {"Vzz_1e21_V_per_m2": -1.52, "asymmetry": 0.12, "Vzz_axis": "at 47° to its shortest bond (to Te)", "isotope": "45Sc", "quadrupole_coupling_size_MHz": 8.1, "highest_NQR_line_MHz": 1.73}, "Te1": {"Vzz_1e21_V_per_m2": -9.0, "asymmetry": 0.22}, "Te2": {"Vzz_1e21_V_per_m2": 3.07, "asymmetry": 0.81}, "Te3": {"Vzz_1e21_V_per_m2": -3.98, "asymmetry": 0.84}, "Te4": {"Vzz_1e21_V_per_m2": -2.78, "asymmetry": 0.37}, "Te5": {"Vzz_1e21_V_per_m2": -3.91, "asymmetry": 0.87}, "Te6": {"Vzz_1e21_V_per_m2": -4.94, "asymmetry": 0.02}}}, "ground_state": {"method": "r²SCAN+rVV10", "program": "dft", "energy_above_hull_meV_per_atom": 32, "magnetic_order": "none"}, "notes_on_the_results": {"notes": ["Where the asymmetry is near 1, Vzz's sign and axis say little.", "The remaining notes are on the crystal's structure and ground state.", "In r²SCAN+rVV10, a gap as narrow as this crystal's is often half the real one, or less."]}, "run_times": {"this_property": ["r²SCAN+rVV10 single point with electric field gradients (20 atoms, 81 k-points): 25 s on 16 vCPUs (AMD EPYC)."]}}